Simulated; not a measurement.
{"step": "NH3* + O* → NH2* + OH*", "face": "Mo(321)", "about": "Part of a network of reactions for the thermal atomic layer deposition of Mo on itself. The slab was cut from the crystal at rev-vdW-DF2's lattice (a = 3.149 Å), and is 8.2 Å thick, with its lowest 45% of atoms held. It has narrow (110) terraces, between close-packed steps. In rev-vdW-DF2's tests of this slab with Cl, CO and an adatom, a finer k-mesh than the energies' moved an energy of adsorption by up to 0.02 eV (0.9%), a wider cell (where the site was the same) by 0.010 eV (0.5%), and more held layers by 0.007 eV (0.4%), where the percentages are of those energies' mean size.", "method": "Plane-wave PAW DFT in our DFT code. rev-vdW-DF2 made the structures and vibrations, from starts that learned potentials proposed, and r²SCAN+rVV10, optB88-vdW and RPBE are single points on those structures. optB88-vdW is close kin to rev-vdW-DF2, so their agreement shows little, and RPBE has no dispersion, so it binds large fragments too weakly. A star marks what is adsorbed. Each fragment is alone in its cell on a clean face, where a film that grows is crowded and rough. Energies are electronic, with no zero-point energy unless they say so. The slab is Mo66, with its lowest 30 atoms held, in a cell of 1.11 nm² by 25 Å, with a dipole correction. Its k-mesh is 2×2 shifted for structures and 3×3 for energies, which are extrapolated from a Gaussian smearing of 0.2 eV. Each energy had a search for lower electronic states. rev-vdW-DF2's also tested for a magnet, and the other methods have spin only where it found one. Wavenumbers are with the slab held still, so by the reduced mass the stretch of a bond to one of its atoms is too low, by up to about half where that atom is much the lighter. Reactants and products are each at their lowest found, and apart, from runs that aren't among those timed here. Atoms count as bonded within 1.22 times the sum of their covalent radii plus 0.1 Å, and hollows of different stacking aren't told apart.", "search": "The learned potential PET-MAD began 18 scans and 40 guesses with the bonds half made, and refined the lowest, which it also tried at 24 other places. Another learned potential climbed from 32 copies of the lowest tops. DFT tried 2 of the lowest paths, and a lower one may exist. Moves between sites and conformers are taken to be faster than the step. One calculator jumped between all these structures, which is the likely cause of any warning on its trajectory's energy.", "known_errors": ["Against 15 barriers of small molecules on Ru, Rh, Ir and NiAl, derived from measurements (three are those of functionals that match molecular beams, one of them RPBE), the mean absolute error was 0.41 eV (46% of the mean size) in rev-vdW-DF2, 0.50 (55%) in r²SCAN+rVV10, 0.35 (39%) in optB88-vdW and 0.16 (18%) in RPBE. On average rev-vdW-DF2 put the 7 from the gas 0.56 eV (77%) too low, the 5 splittings on the surface 0.29 eV (31%) too low and the 3 recombinations 0.28 eV (22%) too high. In rev-vdW-DF2, 29 differences between them of over 0.2 eV (0.87 on average) were 58% off, and 86% had the right sign. So rev-vdW-DF2 missed our pass mark (0.2 eV and 25%, with differences under 50% off and 85% right in sign). RPBE met it. Trends between faces are barely tested. No measured case had a halogen, a precursor or a large ligand, or was on Mo or a silicide.", "A random 162 steps were searched again on PET-MAD alone, about three times as hard and from another seed. In rev-vdW-DF2 its top was over 0.1 eV lower (about 14% of a typical barrier) in 24, and that much higher in 11. Only 10 of the lower ones were converged saddles that lead to the products, and those were at most 0.5 eV lower.", "As a test of the program alone, VASP made r²SCAN+rVV10 single points on the same structures for 1099 steps of smaller fragments without spin. Its barriers differed from our DFT code's by a mean 0.004 eV (0.6% of their mean size), and by at most 0.03."], "outcome": "The top is a saddle that was converged on DFT's forces, with a negative curvature along its mode. DFT relaxations from its two sides gave the structures before and after it. Those could stop at 0.05 eV/Å, so either may be a shelf and no true minimum.", "top_above_the_reactants_eV": {"rev-vdW-DF2": 0.64, "r²SCAN+rVV10": 0.62, "optB88-vdW": 0.67, "RPBE": 0.61, "range": "0.06 eV, 9% of their mean size (0.05 eV without RPBE)"}, "reaction_energy_eV": {"rev-vdW-DF2": -0.52, "r²SCAN+rVV10": -0.62, "optB88-vdW": -0.53, "RPBE": -0.58, "range": "0.10 eV, 18% of their mean size (0.10 eV without RPBE)", "signs": "agree"}, "rates": {"about": "By transition-state theory, at kT/h over the highest in free energy of the top and the two sides, with no tunnelling, diffusion or count of equivalent paths. Where two fragments meet, a constant is per site, and is to be multiplied by both coverages. The adsorbate's atoms vibrate harmonically on a rigid slab, with imaginary modes and those under 50 cm⁻¹ raised to that, which understates the entropy of what is loosely bound.", "°C": [200, 300, 400], "forward": {"rev-vdW-DF2_zero_point_change_to_the_top_eV": -0.14, "rev-vdW-DF2_prefactor_over_the_top_at_300_°C_per_s": "9.3e+11", "log10_rate_constant_per_s": {"rev-vdW-DF2": [6.6, 7.5, 8.2], "r²SCAN+rVV10": [6.8, 7.7, 8.4], "optB88-vdW": [6.3, 7.3, 8.0], "RPBE": [7.0, 7.8, 8.5], "range": [0.7, 0.5, 0.5], "range_without_RPBE": [0.5, 0.4, 0.4]}}, "backward": {"rev-vdW-DF2_zero_point_change_to_the_top_eV": -0.1, "rev-vdW-DF2_prefactor_over_the_top_at_300_°C_per_s": "5.3e+12", "log10_rate_constant_per_s": {"rev-vdW-DF2": [1.4, 3.4, 4.8], "r²SCAN+rVV10": [0.7, 2.8, 4.3], "optB88-vdW": [1.0, 3.0, 4.5], "RPBE": [1.2, 3.2, 4.7], "range": [0.7, 0.6, 0.5], "range_without_RPBE": [0.7, 0.6, 0.5]}}}, "in_rev-vdW-DF2": {"apart": {"NH3*": "N to 1 Mo", "O*": "O to 3 Mo", "NH2*": "N to 2 Mo", "OH*": "O to 2 Mo"}, "along_the_path": {"before": {"eV_against_the_top_on_the_structures_mesh": -0.7, "parting_N1–H2_Å": 1.03, "forming_H2–O5_Å": 3.18, "bonded": "N to 1 Mo; O to 2 Mo"}, "top": {"eV_against_the_top_on_the_structures_mesh": 0.0, "parting_N1–H2_Å": 1.37, "forming_H2–O5_Å": 1.25, "bonded": "N to 2 Mo; H to 1 Mo; O to 2 Mo"}, "after": {"eV_against_the_top_on_the_structures_mesh": -1.03, "parting_N1–H2_Å": 3.13, "forming_H2–O5_Å": 0.97, "bonded": "N to 2 Mo; O to 2 Mo"}}, "at_the_top": {"bonds_to_the_slab_Å": {"N1–Mo(s)": [2.27, 2.37], "H2–Mo(s)": [2.04], "O5–Mo(s)": [2.0, 2.06]}, "own_bonds_Å": {"N1–H3": 1.03, "N1–H4": 1.02, "H2–O5": 1.25}, "bader_charge_e": -1.06, "bader_charges_e": {"N1": -1.21, "H2": 0.52, "H3": 0.38, "H4": 0.37, "O5": -1.11}, "work_function_eV": {"clean": 4.45, "with_it": 4.1}, "d_band_centre_of_the_bonded_atoms_when_clean_eV": -0.15, "largest_move_of_a_slab_atom_Å": 0.2, "wavenumbers_cm-1": "1423i 95 175 245 395 477 512 569 647 736 1279 1473 1575 3343 3432", "structure_Å": "N1 0.00 0.00 1.94; H2 -0.98 0.95 2.06; H3 0.83 0.48 2.29; H4 -0.28 -0.72 2.61; O5 -1.88 1.70 1.63; Mo(s) 0.85 -1.21 0.09; Mo(s) -1.10 0.63 0.05; Mo(s) -3.02 2.48 0.18"}}, "notes_on_the_results": {"doubts": ["The minimum just before the top, with the reactants side by side, lies 0.10 eV below them apart, so the barrier from there is that much higher."]}, "run_times": ["a search for a fragment's poses with the learned potential PET-MAD (70 atoms): 137 s on 16 vCPUs (AMD EPYC).", "a search for a step's saddles with the learned potential PET-MAD (71 atoms): 931 s on 16 vCPUs (AMD EPYC).", "rev-vdW-DF2 search for a saddle and its ends in our DFT code, with the learned potential PET-MAD choosing the steps (71 atoms): 1,095 s on 16 vCPUs (AMD EPYC).", "rev-vdW-DF2 relaxation of a slab in our DFT code (66 atoms): 29 s on 16 vCPUs (AMD EPYC).", "rev-vdW-DF2 single point on a slab in our DFT code, with a search for lower electronic states, 3 runs (66 to 71 atoms): 16 to 487 s each on 16 vCPUs (AMD EPYC).", "r²SCAN+rVV10 single point on a slab in our DFT code, with a search for lower electronic states, 2 runs (66 to 71 atoms): 117 to 609 s each on 16 vCPUs (AMD EPYC, Intel Xeon).", "optB88-vdW single point on a slab in our DFT code, with a search for lower electronic states, 2 runs (66 to 71 atoms): 36 to 84 s each on 16 vCPUs (AMD EPYC).", "RPBE single point on a slab in our DFT code, with a search for lower electronic states, 2 runs (66 to 71 atoms): 34 to 68 s each on 16 vCPUs (AMD EPYC).", "searches for saddles and their ends with a learned potential, and not DFT (71 atoms): 16 s on one shared H100.", "rev-vdW-DF2 force constants of an adsorbate by finite differences in our DFT code (71 atoms): 678 s on 16 vCPUs (AMD EPYC)."]}